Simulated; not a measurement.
{"formula": "YRh5Sb2", "space_group": "Immm", "property": "electric field gradients and quadrupole couplings", "method": {"name": "r²SCAN", "program": "dft", "known_error": "In our tests on 74 crystals, 83 quadrupole couplings of various elements lay typically 10% from the measured ones, and within 25% four times in five, though small ones can be far off."}, "notes": ["The gradients are for atoms at rest. Vzz is the tensor's principal value of largest size. A coupling is the size of eQVzz/h, for the isotope's tabulated quadrupole moment Q (Stone, IAEA, INDC(NDS)-0833, 2021). A site's number counts its element's sites in the structure's order.", "Spin–orbit coupling is left out, which can move the gradients at and beside Sb. In our tests it moved some heavy elements' by next to nothing, and Bi's in Bi₂Se₃ by over half."], "caution": "Some of these results are doubtful; see the notes after them.", "structure": {"cell": {"a": 3.87, "b": 7.16, "c": 10.423}, "sites": [["Y", "2a", 0, 0, 0], ["Rh", "2d", 0.5, 0, 0.5], ["Rh", "8l", 0, 0.1964, 0.3676], ["Sb", "4j", 0.5, 0, 0.2535]], "relaxed_in": "r²SCAN", "starting_structure": "a calculated one from the Alexandria database"}, "values": {"sites": {"Y": {"Vzz_1e21_V_per_m2": 5.87, "asymmetry": 0.39}, "Rh1": {"Vzz_1e21_V_per_m2": -3.17, "asymmetry": 0.7}, "Rh2": {"Vzz_1e21_V_per_m2": -2.24, "asymmetry": 0.19}, "Sb": {"Vzz_1e21_V_per_m2": 11.8, "asymmetry": 0.76, "Vzz_axis": "along a", "isotope": "121Sb", "quadrupole_coupling_size_MHz": 155, "highest_NQR_line_MHz": 42.5}}}, "ground_state": {"method": "r²SCAN", "program": "dft", "energy_above_hull_meV_per_atom": 88, "magnetic_order": "none"}, "notes_on_the_results": {"notes": ["By Löwdin's projections, Sb's p orbital along the axis of Vzz holds 1.07 electrons, and the two across it 1.12 each on average. These counts move charge from anions to cations, so they compare only between sites with like neighbours, and to about 0.03 electron. In our tests an imbalance of under 0.2 electron followed the gradient poorly.", "At Y, Rh1 and Rh2, a coarser mesh of k-points may change the gradient by up to a quarter, or by 0.04 × 10²¹ V/m² where it is small."]}, "run_times": {"this_property": ["r²SCAN single point with electric field gradients, 2 runs (8 atoms): 13 s (1,296 k-points) and 32 s (3,024 k-points) on 16 vCPUs (Intel Xeon).", "r²SCAN single point (8 atoms, 640 k-points): 49 s on 4 vCPUs (Intel Xeon).", "Together these used 15 vCPU-minutes."]}}